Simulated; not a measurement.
{"formula": "AgCuZnSnSe4", "space_group": "I-4", "property": "point defect", "of": {"defect": "interstitial H"}, "method": {"name": "HSE06 supercell at one k-point, with the atoms held where r²SCAN+rVV10 left them after a search in PBEsol, and corrected for its size", "program": "VASP 6.6.1, with our DFT code for the band gap and the permittivities, and pydefect 0.10.1 for the correction", "known_error": "Hydrogen's levels were 0.09 eV from measured ones on average in eight semiconductors."}, "notes": ["Charges from +1 to −1 were calculated, in a supercell of 48 atoms whose images lie 10.8 Å apart. There, at one mean-value k-point, away from Γ, VASP relaxed eleven defect structures with PBEsol, and then, with r²SCAN+rVV10, the best at each charge that the defect held. A relaxation stops, often at its first step in the second functional, once it is predicted to gain under 4 meV more in the first or 8 meV in the second, and that gain is counted. One that runs out of steps may have up to 50 meV left. The size correction (after Kumagai and Oba) uses a static permittivity of 12.4 to 12.9 by axis, from our DFT code's perturbation theory with r²SCAN. That functional gives this crystal a direct gap of only 0.13 eV, so the permittivity is a rough one, from a coarse k-mesh that avoids the points of high symmetry.", "A shallow level's depth isn't the hybrid's own, since the model takes its mass and permittivity from the study in r²SCAN.", "The remaining notes are on the crystal's structure and ground state.", "r²SCAN+rVV10 puts Cu's and Ag's filled d levels too high, so such a compound's gap is typically 0.6 to 1.1 eV too narrow, and can close."], "caution": "Some of these results are doubtful; see the notes after them.", "structure": {"cell": {"a": 5.804, "c": 11.531}, "sites": [["Ag", "2a", 0, 0, 0], ["Cu", "2c", 0, 0.5, 0.25], ["Zn", "2b", 0, 0, 0.5], ["Sn", "2d", 0, 0.5, 0.75], ["Se", "8g", 0.2257, 0.2497, 0.3727]], "relaxed_in": "r²SCAN+rVV10", "starting_structure": "a calculated one from the Open Quantum Materials Database"}, "values": {"host_band_gap_eV": 0.79, "stable_charges": [1, 0], "transition_levels": [{"charges": "+1/0", "above_valence_band_eV": 0.79, "below_conduction_band_eV": 0.0, "kind": "shallow donor"}]}, "ground_state": {"method": "r²SCAN+rVV10", "program": "our DFT code", "energy_above_hull_meV_per_atom": 21, "magnetic_order": "none"}, "notes_on_the_results": {"notes": ["VASP then ran HSE06 on three of the defect's structures and on the perfect cell, with the atoms held. Those are the states that were stable in r²SCAN or might become so, and the hybrid hasn't tested any other charge. The valence-band top is the perfect cell's highest level, moved by r²SCAN's step from its k-point to the true top, and the gap of 0.8 eV is HSE06's by our DFT code. These values leave out spin–orbit coupling, which narrows the ground state's gap by 0.04 eV.", "As the Fermi level rises through the gap, the defect's charge goes from +1 to 0. (+1/0) is shallow: no deeper state of its electron was found, and a hydrogen-like model with a calculated band mass of 0.082 free-electron masses binds it by under 0.01 eV. No negative state was found to be stable in the gap (though the crossing (+1/−1) lies only 0.06 eV inside the conduction band).", "Counting from the valence-band top, the study from r²SCAN+rVV10's energies, in the same gap, has (+1/0) shallow, under 0.01 eV from the conduction-band bottom by a hydrogen-like model.", "At a charge of +1, it has 1 Se at 1.54 Å and 1 Cu at 1.87 Å.", "In HSE06 some of the charge is in a band at a charge of 0, so that state is left out.", "These further numbers aren't settled. A state at a charge of 0 isn't counted, since some of the charge is in a band. If it is counted, then by HSE06's own states, at +1, 0 and −1, (+1/0) lies 0.57 eV inside the conduction band. The energy of so spread an electron depends on the cell. At its one k-point, the perfect crystal's lowest empty level lies 0.75 eV above the conduction-band bottom, and the electron gains up to 0.11 eV by exchange with itself.", "Only its likeliest places were calculated, so a lower one may have been missed. With so narrow a gap in r²SCAN the bands are far from parabolic, so the band mass is rough, and so is a shallow level's depth. Only the nearest neighbours are listed, so longer bonds may be left out."]}, "run_times": {"this_property": ["Our DFT code, r²SCAN single point, 2 runs (8 atoms): 15 s (200 k-points) and 30 s (4×4×4 k-mesh) on 4 vCPUs.", "Our DFT code, r²SCAN single point with band energies, 4 runs (8 atoms): from 11 s (5×5×5 k-mesh, bands at 4 k-points) to 27 s (128 k-points, bands at 97 k-points) on 4 vCPUs (Intel Xeon 6975P-C), summing to 64 s.", "Our DFT code, HSE06 single point with band energies, 2 runs (8 atoms, 75 k-points): 46 s (bands at 3 k-points) and 68 s (bands at 1 k-point) on 16 vCPUs (AMD EPYC).", "Our DFT code, HSE06 single point (8 atoms, 75 k-points): 39 s on 16 vCPUs (AMD EPYC).", "Our DFT code, r²SCAN DFPT permittivity and Born charges with their ground state (8 atoms, 4×4×4 k-mesh): 11 min on 4 vCPUs (Intel Xeon 6975P-C).", "Our DFT code, r²SCAN DFPT Γ-point phonons with their ground state (8 atoms, 4×4×4 k-mesh): 23 min on 4 vCPUs (AMD EPYC 9R45).", "pydefect, finite-size charge corrections, 13 runs: 2 to 3 s each on 4 vCPUs (AMD EPYC), summing to 36 s.", "Its runs, timed or not, include those on the perfect crystal, and the semilocal search for the defect's structures."]}}